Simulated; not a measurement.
{"formula": "CrB2", "space_group": "P6/mmm", "property": "relaxed structure and ground state", "method": {"name": "PBEsol", "program": "dft", "in_general": "The crystal is relaxed with density functional theory in a plane-wave PAW code, using PBEsol, a GGA functional, with spin. DFT starts from a learned potential's guess (PET-MAD or PET-OMat) where that lies near the starting structure, and from the starting structure too where the guess goes far. A few collinear magnetic orders are tried wherever a moment survives, and the relaxation keeps the starting symmetry unless such an order lowers it. All this is at 0 K, for perfectly ordered crystals, without zero-point energy, spin–orbit coupling, a Hubbard U or long-range dispersion forces."}, "values": {"volume_Å3_per_atom": 7.47, "density_g_per_cm3": 5.45, "formation_energy_eV_per_atom": -0.384, "band_gap_eV": 0.0, "magnetic_order": "antiferromagnetic", "net_spin_moment_μB_per_formula_unit": 0.0, "largest_atomic_spin_moment_μB": 1.02}, "structure": {"cell": {"a": 2.939, "c": 2.997}, "sites": [["Cr", "1a", 0, 0, 0], ["B", "2d", "1/3", "2/3", 0.5]], "relaxed_in": "PBEsol", "starting_structure": "a measured one from the Crystallography Open Database", "before_relaxation": {"space_group": "P6/mmm", "cell": {"a": 2.97, "c": 3.07}, "sites": [["Cr", "1a", 0, 0, 0], ["B", "2d", "1/3", "2/3", 0.5]]}}, "measured": ["Measured at an unlisted temperature: a = 2.970 Å and c = 3.070 Å (Post et al., Acta Metallurgica, 1954; COD 1510641). The relaxed volume is 4.4% smaller."], "notes_on_the_results": {"notes": ["Relaxed CrB₂: space group P6/mmm, 3 atoms in the primitive cell, 7.47 Å³ per atom, 5.45 g/cm³", "Neighbours: Cr has 12 B at 2.26 Å and 8 Cr (6 at 2.94 and 2 at 3.00 Å). B has 3 B at 1.70 Å and 6 Cr at 2.26 Å.", "Formation energy: −0.384 eV per atom, from bcc Cr (space group Im-3m) and α-rhombohedral B (space group R-3m).", "Magnetism: antiferromagnetic, with no net moment. Spins are opposed in 2/3 of the Cr–Cr pairs at 2.94 Å and in none at 3.00 Å. The spins form (110) layers 1.5 Å apart, two up and two down. The moments within atomic spheres, whose radii are about 0.4 of each atom's shortest bond and so grow with it, are Cr ±1.02 μB.", "This is the lowest state found from 12 collinear starts. On the structure relaxed from parallel spins, rougher runs with fewer k-points give the states these energies in meV per Cr, by the share of Cr–Cr pairs that are opposed: this order (none at 2.93 Å, 2/3 at 2.95 Å and 1/3 at 5.12 Å), −21; none at 2.93 Å, 2/3 at 2.95 Å and 2/3 at 5.12 Å (0.8 μB on Cr), −14.9; none at 2.93 Å, 1/3 at 2.95 Å and 2/3 at 5.12 Å (0.7 μB on Cr), −10.5; all at 2.93 Å, none at 2.95 Å and none at 5.12 Å, −8.1; parallel (0.6 μB on Cr), 0. With each relaxed and with the full k-points, this state lies 31 meV per Cr below parallel spins. The list leaves out further states, from −3.8 up.", "Band gap (PBEsol): none, so it is a metal. The density of states at the Fermi level, averaged over about 0.1 eV, is 0.51 per eV per atom."]}, "run_times": {"this_calculation": ["PBEsol single point, 16 runs: from 1 s (3 atoms, 12×12×12 k-mesh, light settings) to 91 s (6 atoms, 6,912 k-points, spin-polarised) on 4 vCPUs (Intel Xeon), summing to 4.3 min.", "PBEsol single point (12 atoms, 3,456 k-points, spin-polarised): 61 s on 16 vCPUs (AMD EPYC).", "PBEsol relaxation, 5 runs (spin-polarised): from 22 s (3 atoms, 1,911 k-points, 9 steps) to 67 s (6 atoms, 720 k-points, 6 steps) on 4 vCPUs (Intel Xeon), summing to 3.6 min.", "PBEsol relaxation, 5 runs (spin-polarised): from 15 s (6 atoms, 1,848 k-points, 4 steps) to 26 s (3 atoms, 22×22×22 k-mesh, 7 steps) on 16 vCPUs, summing to 99 s.", "PBEsol single point with band energies (12 atoms, 3,456 k-points, bands at 390 k-points, spin-polarised): 71 s on 16 vCPUs (AMD EPYC).", "Together these used 93 vCPU-minutes."]}}